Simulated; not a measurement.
{"material": "LaScO₃/La₀.₅Y₀.₅Sc₀.₇₅In₀.₂₅O₃ on LaScO₃(001)", "family": "junctions of perovskite oxides", "design": {"substrate": "LaScO3", "face": "001", "first": "LaScO3", "second": "La0.5Y0.5Sc0.75In0.25O3"}, "junction": "LaScO₃/La₀.₅Y₀.₅Sc₀.₇₅In₀.₂₅O₃ on LaScO₃(001)", "structure": "perovskite", "substrate": "LaScO₃", "face": "(001)", "method": {"program": "dft", "version": "0.2.0 for most permittivities and relaxations of superlattices", "settings": "PAW at 520 eV. Each layer is relaxed in r²SCAN as a strained bulk crystal. Its band edges are those of a dielectric-dependent hybrid, which is PBE0 with its share of exact exchange set once to the inverse of the layer's electronic permittivity in r²SCAN. r²SCAN adds the shifts from a finer k-mesh and from spin–orbit coupling. The potentials at the atoms of an r²SCAN superlattice line up the two layers, whose middles are held while the interfaces relax, and the barriers are the mean of its two interfaces'."}, "check_against_measurements": {"summary": "The barrier for holes was compared with five measured junctions (Schafranek et al., 2011; Treske et al., 2015; Baniecki et al., 2017; Kim et al., 2019; Hoffmann et al., 2026), which are too few for a verdict. Two of the five are photoemission values that their authors think 0.3 and 0.4 eV too small, and two more junctions were left out since laboratories disagree. Its mean error was 0.58 eV in a value, more than the measured values' mean size of 0.34 eV, and 0.43 eV in a change between two junctions, which beats predicting no change (0.73 eV) only through one of the five. Two barriers calculated as 1.1 eV were measured as 0.16 and 0.30 eV, and one calculated as −0.54 eV as 0.15 eV. HSE06, which hadn't been chosen beforehand, did better on the same five, with 0.37 eV in a value and 0.16 eV in a change. The barrier for electrons did worse than predicting no change, with a mean error of 1.2 eV on six junctions, whose values were derived from valence offsets and gaps, or from tunnelling fits that their authors call underestimates (Kim et al., 2017 and 2019; Cho et al., 2021). Alloys and the gaps are unchecked.", "properties": {"barrier for holes": {"bar": "missed, with too few cases, an error in a change of 0.43 eV, against a bar of 0.35 and 0.73 for predicting no change, and an error in a value of 0.58 eV, against a bar of 0.17", "least_change_taken_as_resolved": "0.75 eV"}}, "failed": {"barrier for electrons": "an error in a change of 0.83 eV, against a bar of 0.13 and 0.27 for predicting no change"}}, "warnings": "An alloy is one small ordered cell, the interfaces are undoped, and the atoms don't vibrate. Whether a layer could be grown, or would relax its strain, separate or take another structure, is untested. Each bulk layer keeps a centre of inversion, so a ferroelectric is calculated unpolarised. The superlattice's free planes can polarise. In five junctions with a titanate, barring their moves in the plane changed the r²SCAN line-up by up to 0.05 eV. Relaxed in the DFT code's r²SCAN, eleven alloys' lattice constants lay from 0.1% below to 0.8% above the interpolated ones, so an alloy's strains can be out by that much. Two B cations in equal amounts are in rock-salt order, whose gap may be far from a random alloy's. The layers share an AO plane at one interface and a BO₂ plane at the other, and the barriers are the mean of the two. Those planes leave no charge even where the cations' valences differ, so any electron gas is left out.", "definitions": "The barrier for electrons is the second layer's conduction edge less the first's, and that for holes is the first's valence edge less the second's. Of the four methods, the last is the result, and the only one that the check against measurements speaks of. The substrate only sets the lattice in the plane. Strain is positive under tension, against a lattice that in an alloy is interpolated linearly between calculated ones.", "barriers_from_the_first_layer_into_the_second_eV": {"r²SCAN": {"electrons": 0.297, "holes": -0.022}, "HSE06": {"electrons": 0.197, "holes": -0.014}, "dielectric-dependent hybrid": {"electrons": 0.242, "holes": 0.04}, "that hybrid with spin–orbit coupling": {"electrons": 0.24, "holes": 0.047}}, "calculated_alignment": "between straddling and staggered, as one barrier is under 0.1 eV", "layers": [{"material": "LaScO₃", "is_an_ordered_model_of_an_alloy": false, "strains_along_the_cell_vectors_in_the_plane_percent": [0.0, 0.0], "principal_strains_in_the_plane_percent": [0.0, 0.0], "strain_along_the_growth_percent": -0.12, "mean_bonds_A": {"Sc–O": 2.104}, "mean_B_O_B_angles_degrees": {"in the plane": 149.3, "across the plane": 147.5}, "electronic_permittivity_r2scan": 4.64, "share_of_exact_exchange": 0.216, "orbitals_of_the_edges_r2scan": {"valence": {"O 2p": 0.96, "La 5p": 0.011, "La 5d": 0.019, "La 4f": 0.006}, "conduction": {"O 2p": 0.022, "Sc 3d": 0.63, "La 5d": 0.099, "La 4f": 0.249}}, "gap_eV": {"r²SCAN": 4.437, "HSE06": 5.776, "dielectric-dependent hybrid": 6.172, "that hybrid with spin–orbit coupling": 6.168}, "structure_before_relaxing_A": {"symbols": ["O", "O", "O", "O", "O", "O", "O", "O", "O", "O", "O", "O", "Sc", "Sc", "Sc", "Sc", "La", "La", "La", "La"], "cell": [[5.733, 0.0, 0.0], [0.0, 5.733, 0.0], [0.0, 0.0, 8.107]], "positions": [[1.289925, 1.576575, -0.202692], [4.156425, 1.289925, 0.202692], [1.576575, 4.443075, -0.202692], [4.443075, 4.156425, 0.202692], [0.286626, 0.0, 2.02675], [2.579874, 2.8665, 2.02675], [1.289925, 1.576575, 4.256192], [4.156425, 1.289925, 3.850808], [1.576575, 4.443075, 4.256192], [4.443075, 4.156425, 3.850808], [-0.286626, 0.0, 6.08025], [3.153126, 2.8665, 6.08025], [0.0, 0.0, 0.0], [2.8665, 2.8665, 0.0], [0.0, 0.0, 4.0535], [2.8665, 2.8665, 4.0535], [2.8665, 0.0, 2.02675], [0.0, 2.8665, 2.02675], [2.8665, 0.0, 6.08025], [0.0, 2.8665, 6.08025]]}, "structure_after_relaxing_A": {"symbols": ["O", "O", "O", "O", "O", "O", "O", "O", "O", "O", "O", "O", "Sc", "Sc", "Sc", "Sc", "La", "La", "La", "La"], "cell": [[5.733, 0.0, 0.0], [0.0, 5.733, 0.0], [0.0, 0.0, 8.097501]], "positions": [[1.182107, 1.69116, 7.6738], [4.048607, 1.17534, 0.423701], [1.684393, 4.55766, 7.6738], [4.550893, 4.04184, 0.423701], [0.56364, 0.175148, 2.024375], [2.30286, 3.041648, 2.024375], [1.182107, 1.69116, 4.472452], [4.048607, 1.17534, 3.625049], [1.684393, 4.55766, 4.472452], [4.550893, 4.04184, 3.625049], [5.16936, -0.175148, 6.073126], [3.43014, 2.691352, 6.073126], [0.0, 0.0, -0.0], [2.8665, 2.8665, -0.0], [0.0, 0.0, 4.048751], [2.8665, 2.8665, 4.048751], [2.921745, -0.229547, 2.024375], [-0.055245, 2.636953, 2.024375], [2.811255, 0.229547, 6.073126], [0.055245, 3.096047, 6.073126]]}}, {"material": "La₀.₅Y₀.₅Sc₀.₇₅In₀.₂₅O₃", "is_an_ordered_model_of_an_alloy": true, "strains_along_the_cell_vectors_in_the_plane_percent": [0.95, 0.95], "principal_strains_in_the_plane_percent": [0.95, 0.95], "strain_along_the_growth_percent": -0.46, "mean_bonds_A": {"In–O": 2.165, "Sc–O": 2.117}, "mean_B_O_B_angles_degrees": {"in the plane": 144.4, "across the plane": 140.1}, "electronic_permittivity_r2scan": 4.44, "share_of_exact_exchange": 0.225, "orbitals_of_the_edges_r2scan": {"valence": {"O 2p": 0.954, "In 4d": 0.013, "La 5p": 0.011, "La 5d": 0.011}, "conduction": {"O 2p": 0.049, "Sc 3d": 0.645, "La 5d": 0.075, "La 4f": 0.206, "Y 4d": 0.022}}, "gap_eV": {"r²SCAN": 4.712, "HSE06": 5.959, "dielectric-dependent hybrid": 6.455, "that hybrid with spin–orbit coupling": 6.455}, "structure_before_relaxing_A": {"symbols": ["O", "O", "O", "O", "O", "O", "O", "O", "O", "O", "O", "O", "In", "Sc", "Sc", "Sc", "La", "Y", "La", "Y"], "cell": [[5.733, 0.0, 0.0], [0.0, 5.733, 0.0], [0.0, 0.0, 7.986521]], "positions": [[1.289925, 1.576575, -0.199646], [4.156425, 1.289925, 0.199646], [1.576575, 4.443075, -0.199646], [4.443075, 4.156425, 0.199646], [0.286674, 0.0, 1.99663], [2.579826, 2.8665, 1.99663], [1.289925, 1.576575, 4.192907], [4.156425, 1.289925, 3.793615], [1.576575, 4.443075, 4.192907], [4.443075, 4.156425, 3.793615], [-0.286674, 0.0, 5.989891], [3.153174, 2.8665, 5.989891], [0.0, 0.0, 0.0], [2.8665, 2.8665, 0.0], [0.0, 0.0, 3.993261], [2.8665, 2.8665, 3.993261], [2.8665, 0.0, 1.99663], [0.0, 2.8665, 1.99663], [2.8665, 0.0, 5.989891], [0.0, 2.8665, 5.989891]]}, "structure_after_relaxing_A": {"symbols": ["O", "O", "O", "O", "O", "O", "O", "O", "O", "O", "O", "O", "In", "Sc", "Sc", "Sc", "La", "Y", "La", "Y"], "cell": [[5.733, 0.0, 0.0], [0.0, 5.733, 0.0], [-0.028595, 0.017845, 7.994671]], "positions": [[1.098392, 1.814037, 7.454232], [3.968697, 1.156569, 0.453963], [1.735708, 4.594276, 7.540708], [4.606013, 3.936808, 0.54044], [0.586155, 0.364238, 2.034793], [2.125799, 3.0642, 2.002552], [1.099619, 1.771814, 4.500777], [4.005782, 1.160014, 3.571789], [1.698623, 4.590831, 4.422882], [4.604785, 3.979031, 3.493895], [5.11825, -0.346393, 5.959878], [3.578606, 2.686645, 5.992119], [-0.0, 0.0, -0.0], [2.8665, 2.8665, -0.0], [-0.014298, 0.008922, 3.997336], [2.852202, 2.875422, 3.997336], [2.908972, -0.273676, 2.01008], [-0.084052, 2.582359, 2.026398], [2.795433, 0.291521, 5.984592], [0.055457, 3.168486, 5.968273]]}}], "superlattice": {"thicknesses_A": {"La₀.₅Y₀.₅Sc₀.₇₅In₀.₂₅O₃": 22.0, "LaScO₃": 26.3}, "atoms_held": [1, 3, 6, 8, 11, 14, 17, 20, 23, 26, 29, 31, 34, 36, 39, 42, 45, 48, 51, 53, 56, 59, 63, 66, 70, 73, 76, 79, 82, 85, 89, 92, 95, 98, 102, 105, 108, 111, 115, 118], "structure_before_relaxing_A": {"symbols": ["O", "O", "O", "O", "O", "O", "O", "O", "O", "O", "O", "O", "O", "O", "O", "O", "O", "O", "O", "O", "O", "O", "O", "O", "O", "O", "O", "O", "O", "O", "O", "O", "O", "In", "In", "In", "Sc", "Sc", "Sc", "Sc", "Sc", "Sc", "Sc", "Sc", "La", "La", "La", "Y", "Y", "Y", "La", "La", "Y", "Y", "Y", "O", "O", "O", "O", "O", "O", "O", "O", "O", "O", "O", "O", "O", "O", "O", "O", "O", "O", "O", "O", "O", "O", "O", "O", "O", "O", "O", "O", "O", "O", "O", "O", "O", "O", "O", "O", "O", "O", "O", "Sc", "Sc", "Sc", "Sc", "Sc", "Sc", "Sc", "Sc", "Sc", "Sc", "Sc", "Sc", "Sc", "La", "La", "La", "La", "La", "La", "La", "La", "La", "La", "La", "La", "La"], "cell": [[5.733, 0.0, 0.0], [0.0, 5.733, 0.0], [-0.078636, 0.049074, 48.302224]], "positions": [[1.048351, 1.845266, 47.761784], [1.098392, 1.814037, 7.454232], [1.069797, 1.831882, 15.448903], [3.940102, 1.174414, 8.448634], [3.911507, 1.192259, 16.443305], [1.685667, 4.625505, 47.84826], [1.735708, 4.594276, 7.540708], [1.707113, 4.612121, 15.535379], [4.577418, 3.954653, 8.535111], [4.548823, 3.972498, 16.529782], [0.586155, 0.364238, 2.034793], [0.55756, 0.382083, 10.029464], [0.528965, 0.399928, 18.024135], [2.125799, 3.0642, 2.002552], [2.097204, 3.082045, 9.997223], [2.068609, 3.09989, 17.991894], [1.099619, 1.771814, 4.500777], [1.071024, 1.789659, 12.495448], [1.042429, 1.807504, 20.490119], [4.005782, 1.160014, 3.571789], [3.977187, 1.177859, 11.56646], [3.948592, 1.195704, 19.561131], [1.698623, 4.590831, 4.422882], [1.670028, 4.608676, 12.417553], [1.641433, 4.626521, 20.412224], [4.604785, 3.979031, 3.493895], [4.57619, 3.996876, 11.488566], [4.547595, 4.014721, 19.483237], [5.11825, 5.386607, 5.959878], [5.089655, 5.404452, 13.954549], [3.578606, 2.686645, 5.992119], [3.550011, 2.70449, 13.98679], [3.521416, 2.722335, 21.981461], [0.0, 0.0, -0.0], [5.704405, 0.017845, 7.994671], [5.67581, 0.03569, 15.989342], [2.837905, 2.884345, 7.994671], [2.80931, 2.90219, 15.989342], [5.718702, 0.008922, 3.997336], [5.690107, 0.026767, 11.992007], [5.661512, 0.044612, 19.986678], [2.852202, 2.875422, 3.997336], [2.823607, 2.893267, 11.992007], [2.795012, 2.911112, 19.986678], [2.908972, 5.459324, 2.01008], [2.880377, 5.477169, 10.004751], [2.851782, 5.495014, 17.999422], [5.648948, 2.582359, 2.026398], [5.620353, 2.600204, 10.021069], [5.591758, 2.618049, 18.01574], [2.795433, 0.291521, 5.984592], [2.766838, 0.309366, 13.979263], [0.055457, 3.168486, 5.968273], [0.026862, 3.186331, 13.962944], [-0.001733, 3.204176, 21.957615], [1.103471, 1.740234, 23.586019], [1.103471, 1.740234, 31.68352], [1.103471, 1.740234, 39.781021], [3.969971, 1.224414, 24.433421], [3.969971, 1.224414, 32.530922], [3.969971, 1.224414, 40.628423], [4.048607, 1.17534, 0.423701], [1.605757, 4.606734, 23.586019], [1.605757, 4.606734, 31.68352], [1.605757, 4.606734, 39.781021], [4.472257, 4.090914, 24.433421], [4.472257, 4.090914, 32.530922], [4.472257, 4.090914, 40.628423], [4.550893, 4.04184, 0.423701], [0.485004, 0.224222, 26.034095], [0.485004, 0.224222, 34.131596], [0.485004, 0.224222, 42.229097], [2.224224, 3.090722, 26.034095], [2.224224, 3.090722, 34.131596], [2.224224, 3.090722, 42.229097], [1.103471, 1.740234, 28.482172], [1.103471, 1.740234, 36.579673], [1.103471, 1.740234, 44.677174], [3.969971, 1.224414, 27.634769], [3.969971, 1.224414, 35.73227], [3.969971, 1.224414, 43.829771], [1.605757, 4.606734, 28.482172], [1.605757, 4.606734, 36.579673], [1.605757, 4.606734, 44.677174], [4.472257, 4.090914, 27.634769], [4.472257, 4.090914, 35.73227], [4.472257, 4.090914, 43.829771], [5.090724, 5.606926, 21.985345], [5.090724, 5.606926, 30.082846], [5.090724, 5.606926, 38.180347], [5.090724, 5.606926, 46.277848], [3.351504, 2.740426, 30.082846], [3.351504, 2.740426, 38.180347], [3.351504, 2.740426, 46.277848], [5.654364, 0.049074, 24.00972], [5.654364, 0.049074, 32.107221], [5.654364, 0.049074, 40.204722], [2.787864, 2.915574, 24.00972], [2.787864, 2.915574, 32.107221], [2.787864, 2.915574, 40.204722], [2.8665, 2.8665, -0.0], [5.654364, 0.049074, 28.058471], [5.654364, 0.049074, 36.155972], [5.654364, 0.049074, 44.253473], [2.787864, 2.915574, 28.058471], [2.787864, 2.915574, 36.155972], [2.787864, 2.915574, 44.253473], [2.843109, 5.552527, 26.034095], [2.843109, 5.552527, 34.131596], [2.843109, 5.552527, 42.229097], [5.599119, 2.686027, 26.034095], [5.599119, 2.686027, 34.131596], [5.599119, 2.686027, 42.229097], [2.732619, 0.278621, 21.985345], [2.732619, 0.278621, 30.082846], [2.732619, 0.278621, 38.180347], [2.732619, 0.278621, 46.277848], [-0.023391, 3.145121, 30.082846], [-0.023391, 3.145121, 38.180347], [-0.023391, 3.145121, 46.277848]]}, "structure_after_relaxing_A": {"symbols": ["O", "O", "O", "O", "O", "O", "O", "O", "O", "O", "O", "O", "O", "O", "O", "O", "O", "O", "O", "O", "O", "O", "O", "O", "O", "O", "O", "O", "O", "O", "O", "O", "O", "In", "In", "In", "Sc", "Sc", "Sc", "Sc", "Sc", "Sc", "Sc", "Sc", "La", "La", "La", "Y", "Y", "Y", "La", "La", "Y", "Y", "Y", "O", "O", "O", "O", "O", "O", "O", "O", "O", "O", "O", "O", "O", "O", "O", "O", "O", "O", "O", "O", "O", "O", "O", "O", "O", "O", "O", "O", "O", "O", "O", "O", "O", "O", "O", "O", "O", "O", "O", "Sc", "Sc", "Sc", "Sc", "Sc", "Sc", "Sc", "Sc", "Sc", "Sc", "Sc", "Sc", "Sc", "La", "La", "La", "La", "La", "La", "La", "La", "La", "La", "La", "La", "La"], "cell": [[5.733, 0.0, 0.0], [0.0, 5.733, 0.0], [-0.078636, 0.049074, 48.302224]], "positions": [[1.146695, 1.757425, 47.813024], [1.098392, 1.814037, 7.454232], [1.069935, 1.831739, 15.451164], [3.940102, 1.174414, 8.448634], [3.910602, 1.193516, 16.453154], [1.718067, 4.634702, 47.8694], [1.735708, 4.594276, 7.540708], [1.705374, 4.612409, 15.539557], [4.577418, 3.954653, 8.535111], [4.545884, 3.975346, 16.540857], [0.60083, 0.352355, 2.061337], [0.55756, 0.382083, 10.029464], [0.529858, 0.404938, 18.040194], [2.116654, 3.071433, 2.012564], [2.097204, 3.082045, 9.997223], [2.064841, 3.103614, 18.005181], [1.089324, 1.775387, 4.504674], [1.071024, 1.789659, 12.495448], [1.051859, 1.803947, 20.525314], [4.005958, 1.168348, 3.572979], [3.977187, 1.177859, 11.56646], [3.947704, 1.196024, 19.576464], [1.687889, 4.587607, 4.440922], [1.670028, 4.608676, 12.417553], [1.631494, 4.618421, 20.448917], [4.585913, 3.9895, 3.487076], [4.57619, 3.996876, 11.488566], [4.546719, 4.01876, 19.500745], [5.110288, 5.384152, 5.966017], [5.089655, 5.404452, 13.954549], [3.576732, 2.687077, 5.994048], [3.550011, 2.70449, 13.98679], [3.520071, 2.731372, 21.991969], [0.019669, -0.014771, 0.021841], [5.704405, 0.017845, 7.994671], [5.676021, 0.037528, 15.998403], [2.837905, 2.884345, 7.994671], [2.806905, 2.903007, 15.996126], [5.715392, 0.004183, 4.0065], [5.690107, 0.026767, 11.992007], [5.65992, 0.051422, 20.013191], [2.840547, 2.883132, 4.000828], [2.823607, 2.893267, 11.992007], [2.794314, 2.904107, 20.005748], [2.912408, 5.476048, 1.99976], [2.880377, 5.477169, 10.004751], [2.852407, 5.495369, 18.013889], [5.628791, 2.564272, 2.051155], [5.620353, 2.600204, 10.021069], [5.587034, 2.623053, 18.029259], [2.794344, 0.294509, 5.986823], [2.766838, 0.309366, 13.979263], [0.054015, 3.168381, 5.977405], [0.026862, 3.186331, 13.962944], [0.014886, 3.22003, 21.983046], [1.024499, 1.806758, 23.500061], [1.103471, 1.740234, 31.68352], [1.103967, 1.740646, 39.778773], [3.910104, 1.191073, 24.400571], [3.969971, 1.224414, 32.530922], [3.969992, 1.224062, 40.621078], [4.052953, 1.211822, 0.506542], [1.56406, 4.585994, 23.537364], [1.605757, 4.606734, 31.68352], [1.607111, 4.607724, 39.780464], [4.446696, 4.102819, 24.452565], [4.472257, 4.090914, 32.530922], [4.474258, 4.090334, 40.621309], [4.631082, 3.935348, 0.517719], [0.481363, 0.238618, 26.002352], [0.485004, 0.224222, 34.131596], [0.483015, 0.225441, 42.220872], [2.221706, 3.080962, 26.010436], [2.224224, 3.090722, 34.131596], [2.226375, 3.09004, 42.222589], [1.109452, 1.73636, 28.477114], [1.103471, 1.740234, 36.579673], [1.100639, 1.74456, 44.660764], [3.972841, 1.222566, 27.626512], [3.969971, 1.224414, 35.73227], [3.96786, 1.227467, 43.822521], [1.611734, 4.608166, 28.46219], [1.605757, 4.606734, 36.579673], [1.604713, 4.609702, 44.652836], [4.477659, 4.088542, 27.624099], [4.472257, 4.090914, 35.73227], [4.466616, 4.097215, 43.810005], [5.069202, 5.453956, 21.985234], [5.09522, 5.606038, 30.073957], [5.090724, 5.606926, 38.180347], [5.076246, 5.583611, 46.253439], [3.351284, 2.740222, 30.075947], [3.351504, 2.740426, 38.180347], [3.370501, 2.740627, 46.279342], [5.633134, 0.056754, 23.977895], [5.654364, 0.049074, 32.107221], [5.653617, 0.049778, 40.199854], [2.788376, 2.925199, 23.971134], [2.787864, 2.915574, 32.107221], [2.789477, 2.915599, 40.201562], [2.865642, 2.856617, 0.02673], [5.657083, 0.051771, 28.043702], [5.654364, 0.049074, 36.155972], [5.652195, 0.047789, 44.236401], [2.790124, 2.909558, 28.045041], [2.787864, 2.915574, 36.155972], [2.791898, 2.923416, 44.246867], [2.84435, 5.540904, 26.038834], [2.843109, 5.552527, 34.131596], [2.841356, 5.553233, 42.218315], [5.59973, 2.694793, 26.00079], [5.599119, 2.686027, 34.131596], [5.603491, 2.688053, 42.223076], [2.740873, 0.302454, 22.016581], [2.733453, 0.276451, 30.077832], [2.732619, 0.278621, 38.180347], [2.726175, 0.300396, 46.233392], [-0.023033, 3.14367, 30.073616], [-0.023391, 3.145121, 38.180347], [-0.02014, 3.1426, 46.278296]]}}, "run_times": ["r²SCAN relaxation of a strained layer in the DFT code, 4 runs (20 atoms): 45 to 149 s each on 16 vCPUs (AMD EPYC, Intel Xeon).", "r²SCAN bands and permittivity of a strained layer in the DFT code, 2 runs (20 atoms): 61 to 96 s each on 16 vCPUs (AMD EPYC).", "r²SCAN, HSE06, dielectric-dependent hybrid and spin–orbit levels of a strained layer in the DFT code, 2 runs (20 atoms): 133 to 587 s each on 16 vCPUs (AMD EPYC, Intel Xeon).", "r²SCAN relaxation of the superlattice (120 atoms): 208 s on 16 vCPUs (AMD EPYC)."]}